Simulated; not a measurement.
{"film": "amorphous Ga–Zn oxide (Ga:Zn = 1:2)", "defect": "one added H", "method": "Plane-wave PAW DFT in VASP 6.6.1, with the potentials In_d, Ga_d_GW, Zn, O and H, at 450 eV, in a periodic amorphous cell of about 72 metal atoms, made self-consistent at the one k-point (¼, ¼, ¼). Each run begins with a rough one in PBEsol, which in a charged cell gives a BRMIX warning, as it starts from neutral atoms. Every run is a single point at a structure that r²SCAN relaxed in our DFT code, in a cell that a learned potential had quenched. A defect's structure is a minimum from a search about one site. It needn't be the lowest there, nor its charge the stable one. The cell has one defect for about 100 O, and a uniform background cancels any charge. Its O are matched to the perfect film's by the least movement, which also names any vacant site, and a distance from the defect is from the nearest of that site and its H. r²SCAN and LAK are meta-GGAs, and HSE06 is a screened hybrid. A quadrupole coupling, as NMR sees it, is C_Q = eQV_zz/h, where V_zz is the largest principal value in size of the electric field gradient at the nucleus, with the atoms at rest and no spin. η is that tensor's asymmetry, from 0 to 1, and near 1 the sign of C_Q means little. Q is 2.85783 for ²H, −25.58 for ¹⁷O, 772 for ¹¹⁵In, 107 for ⁷¹Ga and 122 for ⁶⁷Zn, in mb (Pyykkö, Mol. Phys. 116, 1328, 2018), the last good to 8%. The cores are frozen, so their polarisation is left out. The atoms described are any H, any hydroxyl's O, the nearest metal to any H on metal and, where electrons are trapped, the nearby metal or pair of metals whose spheres gain most s electrons in r²SCAN. Beside an H, those must also match the metals that hold the electrons in our DFT code. If that leaves no O or no metal, the most changed one is added, which is that within 4 Å whose 1s level the defect moves most, up or down. In, Ga and Zn count as bonded to O within 2.65, 2.35 and 2.5 Å, and to H within 2.45, 2.2 and 2.25, and H to O within 1.3.", "film's_making": "The film is modelled by 7 cubic, periodic and stoichiometric cells of 156 atoms, with no surface and no hydrogen of their own. A learned potential cooled each from a melt, at 30 K/ps from 1,900 to 700 K, at no pressure. Most compositions were cooled more slowly, but those like this one then tend to crystallise. 1 more of this film's cells was dropped for beginning to crystallise. r²SCAN relaxed the cells to zero pressure, though a cube keeps a shear stress of about 1 GPa, and aged them: it put a vacancy (neutral, and +2) or a proton at each O, or a hydride beside each metal atom, relaxed, undid that and relaxed again, and kept any form that was over 0.04 eV lower with no O–O or metal–metal bond. A wider search can still find lower ones. A sputtered or ALD film isn't made so, and its structure may differ.", "known_errors": "Against PySCF's r²SCAN with all electrons in 11 small molecules, the gradients at In, Ga and Zn were on average 10 to 12% too small with the usual potentials, and 2 to 4% with semicore ones, which free the next s and p shells. With either they were about 4% too small at O, and 3% too large at H. In four cells of amorphous InGaZnO₄, semicore potentials raised In's by 10%, Ga's by 9% and Zn's by 4%. No value here is corrected for that. In five defects' cells with the usual potentials, a cutoff of 600 eV or four k-points moved an element's in r²SCAN by under 1% on average. No larger cell was tried, and no second code has repeated a film.", "lab_check": "Against seven measured couplings of Zn, Ga and O in crystalline oxides and hydroxides, r²SCAN's median miss was 20%, which misses our bar of 15%, LAK's 20% and HSE06's 18%. r²SCAN's were 20 to 26% too small at three Ga, 43% at the one Zn, and up to 17% too large at three O. With semicore potentials, which we tried afterwards, its median miss was 18%. We found none at In or H, or in a film.", "series": "Quadrupole couplings: added H atoms in amorphous Ga–Zn oxide (Ga:Zn = 1:2)", "cell": {"name": "cell 4, site 120", "atoms_with_no_defect": "Ga24 Zn48 O84", "side_Å": 12.56, "film's_density_g/cm³": 5.14}, "charge": "+1", "hydrogen_is": "a hydroxyl", "atoms_within_4_Å_of_the_defect_or_described_below,_by_their_numbers_in_this_cell,_xyz_in_Å": "H 156: 0.00 0.00 0.00; O 137: -0.38 -0.66 0.62; O 110: 0.06 1.50 -1.12; Zn 54: -0.64 -2.09 -0.82; Zn 26: -2.16 0.13 1.05; Ga 17: 1.32 2.22 0.11; O 96: 1.61 1.20 1.63; Zn 29: 0.26 0.21 2.69; O 127: -0.58 -1.41 -2.56; Zn 69: -1.75 2.26 -1.08; Ga 14: 1.10 -2.46 1.77; O 116: 0.80 -3.16 0.10; O 126: 3.01 -1.12 -0.58; Ga 22: 1.40 1.52 -2.56; Zn 31: 3.15 -0.11 1.06; O 103: -3.17 0.99 -0.31; O 120: -1.59 0.86 2.81; O 83: 2.57 2.17 -1.23; O 148: 0.27 -1.74 3.31; O 86: -2.37 -2.92 -0.46; O 149: -1.84 3.36 0.61; Zn 68: -1.23 -0.15 -3.69; O 84: 2.73 -1.69 2.22; O 106: -3.14 -1.35 1.97", "about_this_form": ["The film doesn't go back once this defect is undone, so its changes include a lasting rearrangement."], "nuclei": [{"nucleus": "²H of atom 156", "is": "a hydroxyl's H", "neighbours_(and_how_many_O_each_metal_has)": "nearest O at 0.981 and 1.87 Å; its O has Zn at 2.00 Å (4 O), Zn at 2.05 Å (4 O), Zn at 2.34 Å (5 O)", "C_Q_MHz": {"r²SCAN": 0.246, "LAK": 0.245, "HSE06": 0.248}, "η": {"r²SCAN": 0.03, "LAK": 0.03, "HSE06": 0.03}}, {"nucleus": "¹⁷O of atom 137", "is": "a hydroxyl's O", "neighbours_(and_how_many_O_each_metal_has)": "Zn at 2.00 Å (4 O), Zn at 2.05 Å (4 O), Zn at 2.34 Å (5 O); H at 0.981 Å", "from_the_defect_Å": 0.98, "in_the_perfect_film": "Ga at 1.87 Å (4 O), Zn at 2.01 Å (4 O), Zn at 2.06 Å (4 O), Zn at 2.12 Å (5 O)", "moved_from_there_Å": 0.62, "in_the_perfect_film_in_r²SCAN": {"C_Q_MHz": 5.29, "η": 0.9}, "C_Q_MHz": {"r²SCAN": -4.78, "LAK": -5.13, "HSE06": -4.85}, "η": {"r²SCAN": 0.1, "LAK": 0.1, "HSE06": 0.1}}, {"nucleus": "⁶⁷Zn of atom 69", "is": "the most changed metal within 4 Å", "neighbours": "O at 1.96, 1.97, 2.02 and 2.06 Å; nearest metal Zn at 2.86 Å", "from_the_defect_Å": 3.05, "in_the_perfect_film": "O at 1.94, 1.97, 2.03 and 2.03 Å; nearest metal Zn at 2.87 Å", "moved_from_there_Å": 0.06, "in_the_perfect_film_in_r²SCAN": {"C_Q_MHz": 15.6, "η": 0.98}, "C_Q_MHz": {"r²SCAN": -15.8, "LAK": -15.9, "HSE06": -16.4}, "η": {"r²SCAN": 0.64, "LAK": 0.66, "HSE06": 0.62}}], "other_atoms_within_4_Å": {"columns": "the atom (and its neighbours), its distance from the defect in Å, C_Q in MHz in the perfect film in r²SCAN, the same here in r²SCAN, LAK and HSE06, and η here in r²SCAN", "rows": ["O 110 (Ga2Zn) 1.87 5.36 4.53 4.28 4.65 0.16", "Zn 54 (4 O) 2.34 -23.2 21.1 21.4 21.6 0.79", "Zn 26 (4 O) 2.41 -21.4 -19.1 -19.4 -20.1 0.43", "Ga 17 (4 O) 2.59 -17.9 -18.1 -18.0 -18.8 0.92", "O 96 (GaZn3) 2.59 2.58 2.61 2.47 2.72 0.92", "Zn 29 (5 O) 2.71 16.2 8.0 8.1 8.1 0.92", "O 127 (Zn3) 2.99 5.18 4.74 4.42 4.90 0.96", "Ga 14 (4 O) 3.22 22.8 -25.4 -25.4 -26.6 0.95", "O 116 (GaZn3) 3.26 2.26 3.13 3.04 3.20 0.63", "O 126 (Zn3) 3.26 5.09 4.90 4.45 5.14 0.74", "Ga 22 (4 O) 3.29 24.6 24.9 25.0 25.8 0.20", "Zn 31 (4 O) 3.33 -17.3 -18.3 -18.5 -19.2 0.83", "O 103 (GaZn3, was GaZn2) 3.34 4.81 4.15 3.91 4.27 0.77", "O 120 (Zn4) 3.34 2.20 -1.68 -1.58 -1.72 0.93", "O 83 (Ga2Zn) 3.58 3.84 3.91 3.58 4.13 0.37", "O 148 (GaZn3, was Zn4) 3.75 -0.60 -2.14 -2.12 -2.17 0.30", "O 86 (Ga2Zn) 3.79 4.22 3.81 3.54 3.99 0.32", "O 149 (Zn4) 3.88 -2.73 -2.67 -2.52 -2.75 0.39", "Zn 68 (3 O) 3.89 53.3 52.7 53.5 53.7 0.51", "O 84 (GaZn3) 3.90 -3.49 -3.05 -2.97 -3.16 0.95", "O 106 (GaZn3) 3.95 -2.51 -2.48 2.29 -2.65 0.93"]}, "run_times": ["r²SCAN ground state, with core levels and field gradients, in VASP, 2 runs (156 to 157 atoms): 521 to 527 s each on 16 vCPUs (Intel Xeon).", "LAK ground state, with core levels and field gradients, in VASP (157 atoms): 604 s on 16 vCPUs (Intel Xeon).", "HSE06 ground state, with core levels and field gradients, in VASP (157 atoms): 3,212 s on 16 vCPUs (AMD EPYC)."]}